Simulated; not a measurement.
{"formula": "W3Te2Se4", "space_group": "P-6m2", "property": "point defect", "of": {"defect": "F on Te's site"}, "method": {"name": "DD-RSH-CAM supercell at one k-point, with the atoms held where r²SCAN+rVV10 left them after a search in PBEsol, and corrected for its size", "program": "VASP 6.6.1, with our DFT code for the band gap and the permittivities, and pydefect 0.10.1 for the correction", "known_error": "Seventeen donors' levels were 0.19 eV from measured ones on average, but the six deeper than 0.1 eV were 0.4 off and the worst 1.7."}, "notes": ["Charges from +1 to −1 were calculated, in a supercell of 81 atoms whose images lie 10.1 Å apart. There, at one mean-value k-point, away from Γ, VASP relaxed eleven defect structures with PBEsol, and then, with r²SCAN+rVV10, the best at each charge that the defect held. A relaxation stops, often at its first step in the second functional, once it is predicted to gain under 4 meV more in the first or 8 meV in the second, and that gain is counted. One that runs out of steps may have up to 50 meV left. The size correction (after Kumagai and Oba) uses a static permittivity of 6.0 to 16.1 by axis.", "Only the nearest neighbours are listed, so longer bonds may be left out.", "A shallow level's depth isn't the hybrid's own, since the model takes its mass and permittivity from the study in r²SCAN.", "The remaining notes are on the crystal's structure and ground state.", "Without spin–orbit coupling, a narrow gap in r²SCAN+rVV10 of a compound of Sb, Te, Hg or Tl can be too wide as well as too narrow.", "With spin–orbit coupling a gap in r²SCAN+rVV10 is usually too narrow, so it needn't be nearer the real one than the gap without."], "caution": "Some of these results are doubtful; see the notes after them.", "values": {"host_band_gap_eV": 1.13, "stable_charges": [1, 0], "transition_levels": [{"charges": "+1/0", "above_valence_band_eV": 1.08, "below_conduction_band_eV": 0.05, "kind": "shallow donor"}]}, "structure": {"cell": {"a": 3.373, "c": 20.91}, "sites": [["W", "1a", 0, 0, 0], ["W", "2h", "1/3", "2/3", 0.3295], ["Te", "2h", "1/3", "2/3", 0.0893], ["Se", "2g", 0, 0, 0.251], ["Se", "2g", 0, 0, 0.4079]], "relaxed_in": "r²SCAN+rVV10", "starting_structure": "a calculated one from the Alexandria database"}, "ground_state": {"method": "r²SCAN+rVV10", "program": "our DFT code", "energy_above_hull_meV_per_atom": 50, "magnetic_order": "none"}, "notes_on_the_results": {"notes": ["VASP then ran DD-RSH-CAM on three of the defect's structures and on the perfect cell, with the atoms held. Those are the states that were stable in r²SCAN or might become so, and the hybrid hasn't tested any other charge. The valence-band top is the perfect cell's highest level, moved by r²SCAN's step from its k-point to the true top, and the gap of 1.1 eV is DD-RSH-CAM's by our DFT code. These values leave out spin–orbit coupling, which narrows the ground state's gap by 0.24 eV. DD-RSH-CAM's share of exact exchange falls from 100% at short range to 8% at long range, which is the inverse of the crystal's electronic permittivity, and is half way between at 0.4 Å. Where a band edge is made of d levels whose shell isn't full, DD-RSH-CAM's gap can be far too wide: by 1 to 3 eV in the monoxides from MnO to NiO (Liu et al., 2020, J. Phys.: Condens. Matter 32, 015502). In our tests it is 0.7 eV too wide in TiO₂, whose shell is empty, and in LiCoO₂, whose cobalt has no moment, it is 6.5 eV where HSE06 gives 4.2.", "As the Fermi level rises through the gap, the defect's charge goes from +1 to 0. (+1/0) is shallow: no deeper state of its electron was found, and a hydrogen-like model with a calculated band mass of 0.48 free-electron masses binds it by roughly 0.049 eV. No negative state was found to be stable in the gap (though −1 misses by only 0.04 eV).", "Counting from the valence-band top, the study from r²SCAN+rVV10's energies, in HSE06's gap of 1.1 eV, has (+1/0) shallow, about 0.049 eV from the conduction-band bottom by a hydrogen-like model.", "At a charge of +1, it has 3 W at 2.22 Å, where Te had 3 W at 2.70 Å, and lies 0.7 Å off the site.", "At a charge of −1 the extra electrons spread widely from each of the search's usual starting structures that settled in PBEsol, whose conduction band lies too low. A DX centre isn't ruled out."]}, "run_times": {"this_property": ["Our DFT code, r²SCAN DFPT permittivity and Born charges with their ground state (9 atoms, 162 k-points, further k-points of its own for the field's response): 37 s on 16 vCPUs (AMD EPYC).", "Our DFT code, RPA@r²SCAN dielectric matrix at one q-point with its ground state (9 atoms, 9 k-points, 859 empty bands, 150 eV screening cutoff): 40 s on 16 vCPUs (AMD EPYC).", "Our DFT code, DD-RSH-CAM single point (9 atoms, 128 k-points): 1.7 min on 16 vCPUs (AMD EPYC).", "Our DFT code, DD-RSH-CAM's screened stand-in single point with band energies (9 atoms, 128 k-points, bands at 3 k-points): 1.9 min on 16 vCPUs (AMD EPYC).", "Our DFT code, r²SCAN single point, 2 runs (9 atoms): 12 s (98 k-points) and 16 s (242 k-points) on 4 vCPUs (AMD EPYC).", "Our DFT code, r²SCAN single point with band energies, 2 runs (9 atoms, 98 k-points): 12 s (bands at 6 k-points) and 16 s (bands at 39 k-points) on 4 vCPUs (AMD EPYC).", "Our DFT code, HSE06 single point with band energies (9 atoms, 128 k-points, bands at 3 k-points): 1.8 min on 16 vCPUs (AMD EPYC).", "Our DFT code, r²SCAN single point with band energies (9 atoms, 162 k-points, bands at 4 k-points): 12 s on 4 vCPUs (AMD EPYC).", "Our DFT code, r²SCAN DFPT Γ-point phonons, permittivity and Born charges with their ground state (9 atoms, 242 k-points, further k-points of its own for the field's response): 75 s on 16 vCPUs (AMD EPYC).", "pydefect, finite-size charge corrections, 16 runs: 2 to 4 s each on 4 vCPUs (AMD EPYC), summing to 49 s.", "Its runs, timed or not, include those on the perfect crystal, and the semilocal search for the defect's structures."]}}